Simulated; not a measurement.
{"series": "Ions by the loss of X from Al(PH3)X3, in the gas", "what_changes": "the ligand X", "about": "These values are gathered from the members' own records, and the series may have further members that aren't given here. A pair of members is compared in the methods that have both. The methods disagree on it if two put it in opposite orders, each by more than any stated margin, and it's otherwise too close to tell if one is within that margin. Signs are counted likewise. A percentage is null where the mean size is within the margin. Agreement between methods doesn't show that they're right.", "quantities": [{"quantity": "the threshold at 0 K of dissociative attachment, with the electron on what is lost, in eV"}, {"quantity": "the threshold at 0 K of dissociative ionisation, in eV", "methods_and_checks": ["A threshold is the least energy that an electron has to bring for the parts at rest, with no barrier or resonance calculated, and a negative one means that the step gives out energy. Single points in PySCF, in a triple-zeta basis with diffuse functions (quadruple zeta for CCSD(T)), on ωB97X-D3(BJ) structures, with a shared spin–orbit shift and, unless the value is vertical, zero-point energy. A member may never have been made. Each ion has the lowest form that any start reached. Other isomers weren't searched for, and may lie lower. The check that follows covers only the members that are marked as within it. On 16 measured thresholds of dissociative ionisation (of halomethanes, three hydrides and three carbonyls), ωB97M-V is off by a mean of 0.25 eV (2.1%), which passes the limit of 3% that was set beforehand, as do its trends."], "members": [{"member": "e⁻ + AlH3(PH3) → AlH2(PH3)⁺ + H + 2 e⁻ (X = H)", "ωB97M-V": 9.46, "PBE0-D3(BJ)": 9.38, "r²SCAN-D4": 9.48, "B2GP-PLYP-D3(BJ)": 9.33, "CCSD(T)": 9.47}, {"member": "e⁻ + AlMe3(PH3) → AlMe2(PH3)⁺ + CH3 + 2 e⁻ (X = Me)", "ωB97M-V": 8.77, "PBE0-D3(BJ)": 8.67, "r²SCAN-D4": 8.58, "B2GP-PLYP-D3(BJ)": 8.65, "CCSD(T)": 8.78}, {"member": "e⁻ + AlCl3(PH3) → AlCl2(PH3)⁺ + Cl + 2 e⁻ (X = Cl)", "ωB97M-V": 11.47, "PBE0-D3(BJ)": 11.42, "r²SCAN-D4": 11.48, "B2GP-PLYP-D3(BJ)": 11.39, "CCSD(T)": 11.46}], "agreement": {"margin": 0.05, "all methods": {"on_each_member's_sign": {"agree": 3, "disagree": 0}, "on_each_pair's_order": {"agree": 3, "disagree": 0}}, "PBE0-D3(BJ) against ωB97M-V": {"on_each_member's_sign": {"agree": 3, "disagree": 0}, "on_each_pair's_order": {"agree": 3, "disagree": 0}, "mean_difference": -0.0767, "mean_absolute_difference_as_percent_of_the_mean_size": 0.8, "mean_absolute_difference_in_changes_between_members_as_percent_of_their_mean_size": 1.9}, "r²SCAN-D4 against ωB97M-V": {"on_each_member's_sign": {"agree": 3, "disagree": 0}, "on_each_pair's_order": {"agree": 3, "disagree": 0}, "mean_difference": -0.0533, "mean_absolute_difference_as_percent_of_the_mean_size": 0.7, "mean_absolute_difference_in_changes_between_members_as_percent_of_their_mean_size": 7.8}, "B2GP-PLYP-D3(BJ) against ωB97M-V": {"on_each_member's_sign": {"agree": 3, "disagree": 0}, "on_each_pair's_order": {"agree": 3, "disagree": 0}, "mean_difference": -0.11, "mean_absolute_difference_as_percent_of_the_mean_size": 1.1, "mean_absolute_difference_in_changes_between_members_as_percent_of_their_mean_size": 1.9}, "CCSD(T) against ωB97M-V": {"on_each_member's_sign": {"agree": 3, "disagree": 0}, "on_each_pair's_order": {"agree": 3, "disagree": 0}, "mean_difference": 0.00333, "mean_absolute_difference_as_percent_of_the_mean_size": 0.1, "mean_absolute_difference_in_changes_between_members_as_percent_of_their_mean_size": 0.7}}}, {"quantity": "the threshold at 0 K of dissociative attachment, with the electron on what remains, in eV"}]}